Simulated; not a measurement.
{"formula": "Ba6PtP2", "space_group": "C2/m", "property": "Bader charges", "method": {"name": "r²SCAN+rVV10, with Bader's analysis of the density", "program": "our DFT code", "known_error": "In our tests on over 100 crystals, our DFT code's and VASP's mean charges of an element differed by 0.01 e in the median, and by about 0.3 e at most, in perchlorates, where our DFT code's match a calculation with all the electrons."}, "notes": ["Sites are numbered by element in the order of the structure's list, and are given only where an element's atoms differ by 0.05 e or more.", "A Bader charge is not an oxidation state: in a salt it's usually smaller, and in an alloy it also counts how the atoms share the space.", "Our own script averages the atoms' charges, and gives any maximum of the density on a bond between two like atoms of a non-metal or metalloid to those atoms.", "Electrons between the atoms, as in an electride, count as an atom's unless the density has a maximum there.", "The values leave out spin–orbit coupling."], "structure": {"cell": {"a": 20.591, "b": 4.61, "c": 9.461, "beta": 105.26}, "sites": [["Ba", "4i", 0.1564, 0, 0.1027], ["Ba", "4i", 0.1737, 0, 0.5693], ["Ba", "4i", 0.4912, 0, 0.7658], ["Pt", "2a", 0, 0, 0], ["P", "4i", 0.3332, 0, 0.6635]], "relaxed_in": "r²SCAN+rVV10", "starting_structure": "a calculated one from the Alexandria database"}, "values": {"mean_charges_e": {"Ba": 0.92, "Pt": -1.75, "P": -1.9}, "charges_of_unlike_sites_e": {"Ba1": 0.87, "Ba2": 1.1, "Ba3": 0.8}, "mean_basin_volumes_Å3": {"Ba": 49.9, "Pt": 46.4, "P": 43.8}}, "ground_state": {"method": "r²SCAN+rVV10", "program": "our DFT code", "energy_above_hull_meV_per_atom": 56, "magnetic_order": "none"}, "run_times": {"this_property": ["Our DFT code, r²SCAN+rVV10 single point with Bader charges (9 atoms, 240 k-points): 26 s on 16 vCPUs (AMD EPYC)."]}}